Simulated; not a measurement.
{"formula": "Na3Mn4F12", "space_group": "Im-3", "property": "relaxed structure and formation energy", "method": {"name": "r²SCAN+U (U = 1.7 eV on Mn)", "program": "dft", "known_error": "On oxides and halides with a U in our tests, it missed measured formation enthalpies by 0.03 eV per atom and volumes by 1% on average. Its competing phases and elements may have used any of our builds. Put on one zero, their energies agreed within 0.13 meV per atom in nine of ten, but about one magnetic run in fifty ended in another state."}, "notes": ["A learned potential took the relaxation's first steps, and DFT finished it. No distortion of lower symmetry was looked for, except any that an order of spins or orbitals brings, so the crystal may be unstable against one.", "The hull is built from a list of measured and predicted phases of these elements, in the same method. Most of those were relaxed by a learned potential and then loosely by DFT, which in a few left the potential's cell as it was.", "The energies of the metals with a U, and of O₂, F₂ and Cl₂, each have a shift that is fitted to measured formation enthalpies.", "In our tests on fluorides of Cr and Co, the method favoured the metal's higher valence by about 0.2 eV per metal atom, which bears on the energy above the hull.", "The states at the Fermi level are averaged over about 0.1 eV.", "The formation energy is relative to bcc Na, Mn's fitted energy and F₂'s fitted energy.", "Our list of phases has no other structure of this formula, so none was compared.", "r²SCAN+U can choose the wrong magnetic order, or give one to a crystal that really has none."], "caution": "Some of these results are doubtful; see the notes after them.", "values": {"formation_energy_eV_per_atom": -2.941, "energy_above_hull_meV_per_atom": 15, "band_gap_eV": 0.0, "states_at_fermi_level_per_eV_per_atom": 0.18, "unenhanced_sommerfeld_coefficient_mJ_per_K2_per_mol_of_atoms": 0.42, "density_g_per_cm3": 3.41, "volume_Å3_per_atom": 13.24, "magnetic_order": "ferromagnetic", "kind_of_order_is_decided_in_this_method": true, "net_moment_μB_per_formula_unit": 19.0, "dimensions_of_bonding": 3, "is_polar": false, "nearest_neighbours_Å": {"Mn–F": 2.06, "Na–F": 2.28}, "neighbours": {"Na": "8 F (4 at 2.28 and 4 at 2.80 Å) [4 more F at 3.35 Å]", "Mn": "6 F at 2.06 Å [MnF₆ octahedron, angles 86 to 94°]", "F": "2 Mn at 2.06 Å (150° apart) and 2 Na at 2.28 and 2.80 Å"}, "shortest_distances_of_other_pairs_Å": {"Na–Mn": 3.44, "Na–Na": 3.98, "Mn–Mn": 3.98}, "lowest_mixture_of_other_formulas": [{"formula": "Na2MnF5", "space_group": "P2_1/c", "share_of_atoms": 0.421, "formation_energy_eV_per_atom": -2.948, "structure_is_from": "the Materials Project"}, {"formula": "MnF2", "space_group": "P4_2/mnm", "share_of_atoms": 0.316, "formation_energy_eV_per_atom": -2.953, "structure_is_from": "the Materials Project"}, {"formula": "NaMnF3", "space_group": "Pnma", "share_of_atoms": 0.263, "formation_energy_eV_per_atom": -2.974, "structure_is_from": "the Materials Project"}], "energy_above_that_mixture_meV_per_atom": 15}, "structure": {"cell": {"a": 7.953}, "sites": [["Na", "6b", 0, 0.5, 0.5], ["Mn", "8c", 0.25, 0.25, 0.25], ["F", "24g", 0, 0.2078, 0.303]], "relaxed_in": "r²SCAN+U (U = 1.7 eV on Mn)", "before_relaxation": {"source": "a calculated one from the Alexandria database", "space_group": "Im-3", "cell": {"a": 8.074}, "sites": [["Na", "6b", 0, 0.5, 0.5], ["Mn", "8c", 0.25, 0.25, 0.25], ["F", "24g", 0, 0.2082, 0.3017]]}}, "notes_on_the_results": {"notes": ["Through its 8 F, Na shares edges with 4 Na and 8 Mn. Through its 6 F, Mn shares edges with 6 Na, and corners with 6 Mn (Mn–F–Mn 150°).", "The relaxed crystal is itself among the listed phases, one from Alexandria.", "Occupations of the d shells' natural orbitals, out of 1 for each spin, with U = 1.7 eV on Mn: Mn, majority 1.00 × 3, 0.92 × 2 and minority 0.08 × 2, 0.03 × 3.", "The electrons with a U may settle in several states, and this is the lowest that a search found in this cell.", "Its electrons could fill whole bands, but these overlap the next by at least 0.99 eV.", "The crystal comes out as a metal with its U, which suits insulators: a U favours moments, and an order of charges or orbitals that would open a gap can be missed."]}, "run_times": {"relaxation_and_ground_state": ["The learned potential PET-OMat, first guess at the structure, which DFT may not use (19 atoms): 9 s on 4 vCPUs (AMD EPYC).", "r²SCAN+U single point, 7 runs (19 atoms, spin-polarised): from 7 s (3×3×3 k-mesh, light settings) to 40 s (128 k-points, light settings) on 4 vCPUs, summing to 1.7 min.", "r²SCAN+U single point, 11 runs (spin-polarised): from 7 s (38 atoms, 3×3×3 k-mesh) to 8.0 min (76 atoms, 128 k-points) on 16 vCPUs, summing to 16 min.", "r²SCAN+U search for the lowest filling of the orbitals, 3 runs (spin-polarised, light settings): from 11 s (19 atoms, 3×3×3 k-mesh) to 45 s (38 atoms, 8 k-points) on 4 vCPUs (Intel Xeon), summing to 68 s.", "r²SCAN+U relaxation, 6 runs (spin-polarised): from 16 s (19 atoms, 6×6×6 k-mesh, 6 steps) to 8.9 min (76 atoms, 128 k-points, 4 steps) on 16 vCPUs, summing to 19 min.", "r²SCAN+U single point (38 atoms, 54 k-points, spin-polarised, light settings): 15 s on 16 vCPUs (Intel Xeon).", "r²SCAN+U single point with band energies, 2 runs (19 atoms, 8×8×8 k-mesh, spin-polarised): 18 s (bands at 24 k-points) and 24 s (bands at 57 k-points) on 16 vCPUs (Intel Xeon).", "Together these used 9.8 vCPU-hours."]}}